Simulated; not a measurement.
{"formula": "AgAlTe2", "space_group": "I-42d", "property": "Seebeck coefficient against doping and temperature", "of": {"carriers": "holes"}, "method": {"name": "Boltzmann equation at a constant relaxation time, on r²SCAN's bands with spin–orbit coupling and without rVV10", "program": "The DFT code and BoltzTraP2 26.3.1", "known_error": "In our only tests with gaps over 1 eV in r²SCAN, on three oxides and TiCoSb, whose gaps reach 2.2 eV, it fell short of all 14 measured coefficients, typically by a third."}, "notes": ["BoltzTraP2 interpolated the bands from 123 k-points that symmetry leaves distinct, and misses further points near the edges by about 5 meV.", "Each mass is that of one parabolic band with as many holes and the same conductivity or Seebeck coefficient.", "The values without an axis are for grains of all orientations side by side.", "While one sign of carrier conducts, the coefficient depends on how the relaxation time changes with energy, and not on its length. The second set of values has scattering in proportion to the density of states, which in doped crystals missed measurements by more, nearly always falling short, and sometimes had the wrong sign.", "Doping only moves the Fermi level in the static crystal's bands, which is crude at 10²¹ per cm³. Phonon drag and polarons are left out, and whether the crystal can be so doped or so heated isn't calculated.", "The remaining notes are on the crystal's structure and ground state.", "r²SCAN+rVV10 puts Cu's and Ag's filled d levels too high, so such a compound's gap is typically 0.6 to 1.1 eV too narrow, and can close.", "With spin–orbit coupling a gap in r²SCAN+rVV10 is usually too narrow, so it needn't be nearer the real one than the gap without."], "caution": "Some of these results are doubtful; see the notes after them.", "values": {"net_doping_per_cm3": [1e+18, 1e+19, 1e+20, 1e+21], "seebeck_coefficient_microvolt_per_K": {"300 K": [414, 231, 111, 43], "600 K": [561, 367, 199, 80], "900 K": [643, 446, 261, 109]}, "seebeck_coefficient_with_scattering_by_density_of_states_microvolt_per_K": {"300 K": [322, 140, 37, 7], "600 K": [443, 250, 95, 15], "900 K": [523, 328, 150, 30]}, "seebeck_coefficient_by_axis_microvolt_per_K": {"a": {"300 K": [435, 250, 118, 41], "600 K": [573, 378, 204, 76], "900 K": [647, 450, 262, 105]}, "c": {"300 K": [389, 207, 99, 47], "600 K": [541, 348, 191, 86], "900 K": [636, 440, 259, 117]}}, "conductivity_over_relaxation_time_1e18_per_ohm_m_s": {"300 K": [0.055, 0.52, 4.3, 32], "600 K": [0.044, 0.43, 3.9, 30], "900 K": [0.036, 0.36, 3.4, 26]}, "conductivity_over_relaxation_time_by_axis_1e18_per_ohm_m_s": {"a": {"300 K": [0.044, 0.44, 4.2, 32], "600 K": [0.041, 0.4, 3.9, 29], "900 K": [0.035, 0.35, 3.4, 26]}, "c": {"300 K": [0.076, 0.68, 4.5, 33], "600 K": [0.05, 0.48, 4.1, 31], "900 K": [0.039, 0.38, 3.6, 27]}}, "undoped_seebeck_coefficient_microvolt_per_K": {"900 K": -541}, "undoped_seebeck_coefficient_with_scattering_by_density_of_states_microvolt_per_K": {"900 K": -879}, "undoped_seebeck_coefficient_by_axis_microvolt_per_K": {"a": {"900 K": -546}, "c": {"900 K": -531}}, "undoped_conductivity_over_relaxation_time_1e18_per_ohm_m_s": {"900 K": 0.00019}, "undoped_conductivity_over_relaxation_time_by_axis_1e18_per_ohm_m_s": {"a": {"900 K": 0.00019}, "c": {"900 K": 0.0002}}, "undoped_carriers_of_each_sign_per_cm3": {"900 K": 1100000000000000.0}, "fermi_level_below_the_valence_band_top_eV": {"300 K": [-0.06, 0.01, 0.11, 0.32], "600 K": [-0.19, -0.07, 0.08, 0.3], "900 K": [-0.35, -0.17, 0.02, 0.27]}, "conductivity_mass_in_electron_masses": {"300 K": [0.51, 0.54, 0.66, 0.88], "600 K": [0.65, 0.65, 0.71, 0.95], "900 K": [0.77, 0.78, 0.82, 1.1]}, "seebeck_mass_in_electron_masses": {"300 K": [0.54, 0.58, 0.88, 1.4], "600 K": [0.84, 0.87, 1.0, 1.4], "900 K": [1.1, 1.1, 1.1, 1.3]}, "highest_power_factor_over_relaxation_time_1e10_W_per_m_K2_s": {"300 K": 6.7, "600 K": 21, "900 K": 34}, "doping_at_that_power_factor_per_cm3": {"300 K": 4e+20, "600 K": 5e+20, "900 K": 5e+20}, "seebeck_coefficient_at_that_power_factor_microvolt_per_K": {"300 K": 69, "600 K": 113, "900 K": 146}, "with_a_coefficient_of_at_least_100_microvolt_per_K": {"highest_power_factor_over_relaxation_time_1e10_W_per_m_K2_s": {"300 K": 5.8}, "doping_at_that_power_factor_per_cm3": {"300 K": 1e+20}, "seebeck_coefficient_at_that_power_factor_microvolt_per_K": {"300 K": 101}}, "gap_of_these_bands_eV": 1.59}, "structure": {"cell": {"a": 6.346, "c": 12.017}, "sites": [["Ag", "4a", 0, 0, 0], ["Al", "4b", 0, 0, 0.5], ["Te", "8d", 0.2708, 0.25, 0.125]], "relaxed_in": "r²SCAN+rVV10", "starting_structure": "a measured one from the Crystallography Open Database"}, "ground_state": {"method": "r²SCAN+rVV10", "program": "dft", "energy_above_hull_meV_per_atom": 0, "magnetic_order": "none"}, "notes_on_the_results": {"notes": ["The bands have a gap of 1.59 eV, against a gap of 1.75 eV without spin–orbit coupling.", "Within 0.3 eV of their top, the valence bands have maxima at Γ (one valley) and at Γ (one valley, 0.14 eV lower).", "The undoped values hang on the gap, and the coefficient above all on the assumption that electrons and holes have the same relaxation time. At 900 K they hold only for a perfect crystal, since a real one's defects can outnumber so few carriers. At 900 K the coefficient can be tens of μV/K off, since the sums count no state over 18 kT from the Fermi level. At 300 and 600 K the gap is too wide for the sums to give them.", "The highest power factor is sought among the dopings of 10¹⁷ to 10²¹ per cm³ that give the coefficient the carriers' own sign, and leave the Fermi level within 0.5 eV of the gap. At 300 K its coefficient is under 100 μV/K in size, so the carriers' own conduction of heat would leave a poor thermoelectric."]}, "run_times": {"this_property": ["r²SCAN single point, 2 runs (8 atoms): 8 s (36 k-points) and 14 s (147 k-points) on 4 vCPUs (Intel Xeon).", "r²SCAN single point with band energies, 2 runs (8 atoms, 36 k-points): 11 s (bands at 3 k-points) and 27 s (bands at 49 k-points) on 4 vCPUs (Intel Xeon).", "r²SCAN+SOC single point with band energies, 3 runs (8 atoms, 36 k-points): from 18 s (bands at 20 k-points) to 64 s (bands at 57 k-points) on 16 vCPUs, summing to 2.0 min.", "r²SCAN+SOC single point with band energies (8 atoms, 36 k-points, bands at 8 k-points): 44 s on 4 vCPUs (AMD EPYC).", "BoltzTraP2, band interpolation and Boltzmann transport (8 atoms, 16 bands, 123 irreducible k-points): 8 s on 4 vCPUs (AMD EPYC).", "BoltzTraP2, band interpolation and search for valleys (8 atoms, 16 bands, 123 irreducible k-points): 6 s on 4 vCPUs (AMD EPYC).", "Together these used 41 vCPU-minutes."]}}